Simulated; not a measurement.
{"formula": "HfNiZn5", "space_group": "P4/mmm", "property": "optical response and colour of a metal", "method": {"name": "r²SCAN", "program": "dft", "known_error": "In our tests on 21 metals, its reflectance near 633 nm missed the measured one by 4 percentage points in the median, but by 19 to 28 in copper, TiN and AuAl₂, and in an earlier test by 38 in VN."}, "notes": ["The spectrum is that of independent particles, without local fields or spin–orbit coupling. The free electrons' damping isn't calculated, but taken as 0.1 eV. The transitions between bands are smeared by 0.1 eV, and their lifetimes, which would smooth peaks and dips, are left out.", "A reflectance is a flat surface's at normal incidence, and the colour is that of its mirror reflection in daylight. They and ε are means over polarisations. The film is free-standing and has that mean ε, and the sunlight is AM1.5G. The sphere is far smaller than the wavelength, and a value for a range is a mean over photon energy. The dip is the lowest clear local minimum from 390 to 750 nm, and its place is only rough.", "The lowest plasmon is taken as the first energy at which ε₁ rises through zero with an ε₂ under 2, or under 5 if that zero is sharp. The strongest peak of energy loss can lie far higher. Over 8 eV ε₁ often grazes zero, so the plasmon can be many eV wide, and another zero could have counted. Its energy hasn't been tested against measurement."], "values": {"unscreened_plasma_energy_of_free_electrons_eV": 4.95, "polarisation_of_plasmon_and_onset": "none, as they are those of the mean ε", "lowest_plasmon_eV": 13.88, "interband_onset_eV": null, "reflectance_percent": {"450 nm": 50, "550 nm": 55, "633 nm": 50, "650 nm": 51}, "permittivity_at_633_nm": {"ε1": -2.4, "ε2": 13}, "dip_in_reflectance": {"wavelength_nm": 620, "reflectance_percent": 50}, "interband_ε2": {"0.5 eV": 53, "0.75 eV": 42, "1 eV": 29, "1.25 eV": 24, "1.5 eV": 22, "2 eV": 13, "3 eV": 12, "5 eV": 5.9}, "plasmonic_quality_−ε1/ε2_at_633_nm": 0.18, "colour_CIELAB": {"L*": 78, "a*": -4, "b*": 3, "C*": 5}, "sunlight_absorbed_by_an_opaque_piece_percent": 40, "daylight_through_a_10_nm_film_percent": 29, "width_of_hyperbolic_range_eV": 0.0, "absorption_of_a_small_sphere_in_water_um2_per_um3": {"400 to 700 nm": 18, "700 to 1350 nm": 6.5}, "mean_interband_ε2_from_800_to_2500_nm": 33}, "structure": {"cell": {"a": 4.141, "c": 6.248}, "sites": [["Hf", "1a", 0, 0, 0], ["Ni", "1b", 0, 0, 0.5], ["Zn", "1c", 0.5, 0.5, 0], ["Zn", "4i", 0, 0.5, 0.2968]], "relaxed_in": "r²SCAN", "starting_structure": "a calculated one from the Alexandria database"}, "ground_state": {"method": "r²SCAN", "program": "dft", "energy_above_hull_meV_per_atom": 37, "magnetic_order": "none"}, "notes_on_the_results": {"notes": ["The free electrons' plasma energy is 4.95 eV (4.9 across c and 5.0 along c). The mean ε₁ first rises through zero at 2.10 eV, but with an ε₂ of 14 that is too damped to count as a plasmon. The lowest zero that is sharp, or has little loss, is the plasmon at 13.88 eV. By axis, the lowest plasmons are: none under 8 eV (a zero at 1.83 eV is too damped) across c and 4.86 eV (a zero at 3.48 eV is too damped) along c.", "Up to 8 eV, the mean ε₂ of the transitions between bands has a local peak of 8.0 at 5.4 eV. It is already over 1 at 0.3 eV, the lowest energy that is looked at, so no onset is given. A clear window, in which it stays under 1 just above the plasmon, is looked for only where the plasmon lies under 5 eV.", "At 633 nm, by axis, ε is 3.3 + 11i across c and −14 + 17i along c. Depending on the polarisation, it reflects 40% across c and 70% along c, a contrast of 30 points.", "Between 0.5 and 5 eV, a small sphere of it in water absorbs with its most prominent peak at 4.92 eV, where its cross-section for each volume is 75 μm² per μm³ and ε is −2.5 + 6.4i for the polarisation that absorbs most. The sphere's plasmon needs ε₁ near −3.5 and a small ε₂.", "From 1.84 eV to 2.59 eV, ε₁ is negative for one polarisation and positive for another, and that is the widest of several such stretches. But to count as hyperbolic it has to be larger in size than ε₂ in both, and no such range is 0.05 eV wide. Within that stretch it comes nearest at 2.08 eV, where ε is 5.8 + 13i across c and −12 + 16i along c."]}, "run_times": {"this_property": ["r²SCAN single point with independent-particle optics (7 atoms, 576 k-points, 98 bands, k·p interpolation between the k-points): 57 s on 4 vCPUs (AMD EPYC)."]}}